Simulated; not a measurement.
{"formula": "Ce4C2I2Br3", "space_group": "C2/m", "property": "band gap", "method": {"name": "HSE06, without phonons or spin–orbit coupling", "program": "dft", "known_error": "In our tests HSE06 left no gap in two magnets that are measured to have one of about 1 eV or more."}, "notes": ["The calculation keeps the crystal's symmetry, so it could miss a gap that needs orbitals or charges to order, or atoms to pair.", "The remaining notes are on the crystal's structure and ground state.", "r²SCAN leaves the 4f electron of trivalent Ce at the Fermi level, which can make an insulator a metal. A partly filled 4f shell has several states in r²SCAN, and a calculation can end in one that is up to 0.1 eV per atom above the lowest.", "Without a U, r²SCAN+rVV10 can turn an insulating oxide or halide with moments into a metal.", "r²SCAN+rVV10 can give a metal moments that are too large, or that the real one lacks, and can choose the wrong order."], "caution": "Some of these results are doubtful; see the notes after them.", "structure": {"cell": {"a": 19.837, "b": 3.953, "c": 8.404, "beta": 104.5}, "sites": [["Ce", "4i", 0.1554, 0, 0.5987], ["Ce", "4i", 0.5015, 0, 0.7017], ["C", "4i", 0.0366, 0, 0.5219], ["I", "4i", 0.3335, 0, 0.6958], ["Br", "2a", 0, 0, 0], ["Br", "4i", 0.3412, 0, 0.1356]], "relaxed_in": "r²SCAN+rVV10", "starting_structure": "a calculated one, made by putting other elements into a structure from the Materials Project or the Crystallography Open Database and relaxing it with the learned potential PET-OMat"}, "values": {"band_gap_eV": 0.0}, "ground_state": {"method": "r²SCAN+rVV10", "program": "dft", "energy_above_hull_meV_per_atom": 5, "band_gap_eV": 0.0, "band_gap_with_spin_orbit_eV": 0.0, "magnetic_order": "ferrimagnetic", "kind_of_order_is_decided_in_this_method": false}, "notes_on_the_results": {"notes": ["Neither spin has a gap at the Fermi level in HSE06.", "HSE06's state is the lower of two that were found with the d or f orbitals filled differently, by 2 meV per atom.", "The remaining notes are on the crystal's structure and ground state.", "The magnetic order is undecided, since the lowest states are too close to rank with confidence."]}, "run_times": {"this_property": ["HSE06 single point with band energies, 2 runs (11 atoms, 63 k-points, bands at 15 k-points, spin-polarised): 45 min to 1.8 h each on 32 vCPUs (Intel Xeon).", "PBEsol+U single point, with its SCF unconverged, 2 runs (11 atoms, 12 k-points, spin-polarised): 6.8 to 7.0 min each on 4 vCPUs (Intel Xeon).", "PBEsol+U single point (11 atoms, 12 k-points, spin-polarised): 4.5 min on 16 vCPUs (Intel Xeon).", "PBEsol+U single point (11 atoms, 12 k-points, spin-polarised): 33 s on 4 vCPUs (Intel Xeon).", "PBEsol+U search for the lowest filling of the orbitals (11 atoms, 12 k-points, spin-polarised, light settings): 62 s on 4 vCPUs (Intel Xeon).", "Together these used 84 vCPU-hours."]}}